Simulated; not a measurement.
{"material": "amorphous SrO on Si", "family": "amorphous insulators on silicon, germanium and other cubic channels", "design": {"channel": "Si", "host": "Sr", "guest": null, "share": 0.1, "nitrogen": 0}, "what": "one periodic stack of amorphous SrO and Si(001), with two interfaces", "formula": "Sr55O71Si88", "method": "A stack is periodic, with two abrupt interfaces on Si(001), and has no native oxide, interlayer, hydrogen or fixed charge. The insulator has just enough extra anions to take the electrons of the faces' cut bonds. The insulator was melted and quenched between the faces by the learned potential PET-MAD, with every mass set to 25 u, under restraints that keep the channel whole, its back bonds free of anions, the anions apart and the film unpolarised. Then r²SCAN relaxed it for up to about eight steps at one k-point, with the channel's inner planes held, and lined up the two sides by the potentials at their atoms. The insulator's edges are medians over 6 cells of the glass alone, which PET-MAD quenched and r²SCAN relaxed. They are from PBE0 with 1/ε∞ of exact exchange, in one snapshot of PET-MAD's zero-point and 300 K vibrations. The channel's edges are HSE06's at r²SCAN's lattice, with the valence edge raised as spin–orbit coupling raises r²SCAN's. The code is our DFT code, but for the channel's lattice and spin–orbit shift and the glass's ε∞, which are VASP's.", "check_against_measurements": {"summary": "This method failed its check, against internal photoemission from one group on 12 channels and photoemission from seven groups on silicon. Between channels, a change in the insulator's conduction edge over the channel's valence edge was 0.68 eV off (root mean square), where 0.5 was allowed and predicting no change gives 0.70. A change of insulator was 0.69 eV off for electrons, against 0.64, and 0.87 for holes, against 0.92. Without silica, both were about twice as far off as predicting no change. Against internal photoemission, the conduction edges of insulators other than silica lay 0.5 eV too low on silicon, on average, and 0.5 eV too high on germanium. Barriers for holes were 0.7 eV too high on average, and Al₂O₃'s and HfO₂'s on silicon 0.9 to 2.3 eV too high. Nine of the alloy channels weren't compared, SiGe among them. The channel's gap, which the barrier for electrons subtracts, is unchecked, as are the density, the permittivity and the bonds.", "properties": {}}, "caveats": ["The potential feels no long-range field, and it sets where the ions near the interface end up, and so the interface's dipole. Melting eight pairs again in r²SCAN moved their mean barriers by up to 0.7 eV, and the standard errors leave that out.", "A stack has a gap if r²SCAN gives it over 0.3 eV at its one k-point. The others are averaged in, and the mean is unsound if they are the majority.", "By our own rule, a cell is partly crystallised if its cations' strongest Bragg peak is over half a perfect crystal's. Glassy ones have 0.15 to 0.4 of it, and some lie between.", "The hybrid's gaps of these glasses can miss those of real films by about 2 eV either way. Silica's is 9.9 eV against a measured 8.9 (Afanas'ev and Stesmans, 2000)."], "this_stack": {"electron_barrier_ev": 0.605, "hole_barrier_ev": 2.403, "r2scan_gap_at_one_k_point_ev": 0.996}, "mean_of_all_stacks": {"electron_barrier_ev": 0.735, "hole_barrier_ev": 2.273, "percent_with_a_gap": 80.0}, "partly_crystallised": false, "strongest_bragg_peak_of_the_cations": 0.241, "mean_atom_of_the_channel_faces": {"bonds_to_insulator_anions": 2.062, "bonds_to_insulator_cations": 0.0, "bonds_along_the_face": 0.0, "share_with_under_four_bonds": 0.0}, "largest_force_left_ev_angstrom": 0.12, "quench_ps": 13.8, "structure_from_learned_potential": {"lattice_angstrom": [[10.88, 0.0, 0.0], [0.0, 10.88, 0.0], [0.0, 0.0, 36.438]], "sites_fractional": [["Si", 0.9775, 0.9816, 0.3765], ["Si", 0.2662, 0.2724, 0.3744], ["Si", 0.0146, 0.5244, 0.3706], ["Si", 0.2291, 0.7354, 0.3712], ["Si", 0.5205, 0.0209, 0.3719], ["Si", 0.726, 0.2317, 0.3767], ["Si", 0.4747, 0.4801, 0.3751], ["Si", 0.7617, 0.7804, 0.3748], ["Si", 0.1229, 0.3756, 0.3361], ["Si", 0.3743, 0.13, 0.3368], ["Si", 0.12, 0.8804, 0.3366], ["Si", 0.376, 0.6262, 0.3365], ["Si", 0.6207, 0.3734, 0.338], ["Si", 0.8728, 0.1275, 0.3388], ["Si", 0.6261, 0.8807, 0.3347], ["Si", 0.8672, 0.6323, 0.3367], ["Si", 0.9982, 0.2486, 0.2997], ["Si", 0.25, 0.0018, 0.2995], ["Si", 0.9985, 0.7513, 0.2987], ["Si", 0.2504, 0.5004, 0.2986], ["Si", 0.5, 0.2509, 0.2986], ["Si", 0.7532, 0.004, 0.2985], ["Si", 0.5009, 0.7508, 0.299], ["Si", 0.7473, 0.4993, 0.3], ["Si", 0.125, 0.125, 0.2613], ["Si", 0.375, 0.375, 0.2613], ["Si", 0.125, 0.625, 0.2613], ["Si", 0.375, 0.875, 0.2613], ["Si", 0.625, 0.125, 0.2613], ["Si", 0.875, 0.375, 0.2613], ["Si", 0.625, 0.625, 0.2613], ["Si", 0.875, 0.875, 0.2613], ["Si", 0.0, 0.0, 0.2239], ["Si", 0.25, 0.25, 0.2239], ["Si", 0.0, 0.5, 0.2239], ["Si", 0.25, 0.75, 0.2239], ["Si", 0.5, 0.0, 0.2239], ["Si", 0.75, 0.25, 0.2239], ["Si", 0.5, 0.5, 0.2239], ["Si", 0.75, 0.75, 0.2239], ["Si", 0.125, 0.375, 0.1866], ["Si", 0.375, 0.125, 0.1866], ["Si", 0.125, 0.875, 0.1866], ["Si", 0.375, 0.625, 0.1866], ["Si", 0.625, 0.375, 0.1866], ["Si", 0.875, 0.125, 0.1866], ["Si", 0.625, 0.875, 0.1866], ["Si", 0.875, 0.625, 0.1866], ["Si", 0.0, 0.25, 0.1493], ["Si", 0.25, 0.0, 0.1493], ["Si", 0.0, 0.75, 0.1493], ["Si", 0.25, 0.5, 0.1493], ["Si", 0.5, 0.25, 0.1493], ["Si", 0.75, 0.0, 0.1493], ["Si", 0.5, 0.75, 0.1493], ["Si", 0.75, 0.5, 0.1493], ["Si", 0.125, 0.125, 0.112], ["Si", 0.375, 0.375, 0.112], ["Si", 0.125, 0.625, 0.112], ["Si", 0.375, 0.875, 0.112], ["Si", 0.625, 0.125, 0.112], ["Si", 0.875, 0.375, 0.112], ["Si", 0.625, 0.625, 0.112], ["Si", 0.875, 0.875, 0.112], ["Si", 0.0013, 0.9973, 0.074], ["Si", 0.2494, 0.2517, 0.0728], ["Si", 0.0071, 0.4989, 0.073], ["Si", 0.2536, 0.7441, 0.074], ["Si", 0.4973, 0.0019, 0.0747], ["Si", 0.7499, 0.2502, 0.0755], ["Si", 0.4977, 0.5038, 0.0737], ["Si", 0.7513, 0.75, 0.0729], ["Si", 0.1385, 0.384, 0.0328], ["Si", 0.3709, 0.1207, 0.0349], ["Si", 0.129, 0.8716, 0.0368], ["Si", 0.3639, 0.612, 0.0343], ["Si", 0.6281, 0.378, 0.0378], ["Si", 0.873, 0.1235, 0.0384], ["Si", 0.6211, 0.8789, 0.037], ["Si", 0.884, 0.627, 0.035], ["Si", 0.9893, 0.2606, 0.0033], ["Si", 0.2673, 0.9677, 0.9964], ["Si", 0.0272, 0.7405, 0.9954], ["Si", 0.2157, 0.5168, 0.9757], ["Si", 0.5166, 0.2367, 0.0018], ["Si", 0.7254, 0.0289, 0.9995], ["Si", 0.4763, 0.762, 0.0023], ["Si", 0.7829, 0.4717, 0.0003], ["Sr", 0.0002, 0.2654, 0.434], ["O", 0.1355, 0.4037, 0.4804], ["O", 0.8641, 0.202, 0.8928], ["Sr", 0.5666, 0.6371, 0.5247], ["Sr", 0.2794, 0.8151, 0.5153], ["O", 0.3078, 0.324, 0.543], ["O", 0.828, 0.9052, 0.7288], ["Sr", 0.1923, 0.8063, 0.8332], ["O", 0.006, 0.7464, 0.7916], ["Sr", 0.45, 0.7068, 0.7261], ["Sr", 0.9427, 0.7212, 0.8844], ["Sr", 0.2552, 0.0064, 0.4306], ["O", 0.6293, 0.5364, 0.5783], ["O", 0.5361, 0.4066, 0.8824], ["Sr", 0.3946, 0.1052, 0.5303], ["O", 0.6714, 0.7949, 0.8172], ["Sr", 0.6149, 0.5637, 0.644], ["O", 0.7088, 0.2531, 0.5641], ["Sr", 0.9928, 0.9356, 0.6856], ["O", 0.8713, 0.5119, 0.8695], ["O", 0.2709, 0.7759, 0.4121], ["O", 0.2945, 0.2769, 0.7469], ["Sr", 0.2383, 0.7696, 0.926], ["Sr", 0.7638, 0.9663, 0.8548], ["O", 0.2889, 0.5589, 0.7071], ["Sr", 0.6073, 0.0314, 0.4588], ["O", 0.2069, 0.0329, 0.4962], ["Sr", 0.133, 0.7214, 0.7364], ["O", 0.3107, 0.0405, 0.8178], ["O", 0.7306, 0.5335, 0.4914], ["Sr", 0.83, 0.2966, 0.8303], ["O", 0.3117, 0.7143, 0.7798], ["Sr", 0.0317, 0.5222, 0.6718], ["O", 0.085, 0.7375, 0.4896], ["Sr", 0.2107, 0.261, 0.606], ["Sr", 0.7247, 0.2996, 0.5008], ["O", 0.8818, 0.3615, 0.9899], ["O", 0.9707, 0.4844, 0.4112], ["O", 0.8432, 0.2319, 0.7157], ["Sr", 0.4794, 0.7389, 0.4366], ["O", 0.1123, 0.012, 0.7375], ["O", 0.1247, 0.6268, 0.379], ["O", 0.4693, 0.9616, 0.4097], ["Sr", 0.6709, 0.5877, 0.8522], ["O", 0.6617, 0.6452, 0.7103], ["O", 0.5221, 0.5252, 0.4146], ["Sr", 0.2401, 0.4704, 0.7679], ["O", 0.9061, 0.8817, 0.5417], ["O", 0.7486, 0.5168, 0.9591], ["O", 0.3665, 0.1049, 0.5965], ["Sr", 0.5345, 0.8814, 0.914], ["O", 0.1437, 0.6419, 0.8746], ["Sr", 0.8985, 0.6743, 0.518], ["O", 0.7691, 0.9817, 0.9595], ["O", 0.6262, 0.1203, 0.3876], ["Sr", 0.3678, 0.372, 0.4708], ["O", 0.769, 0.4969, 0.7919], ["Sr", 0.8417, 0.4341, 0.5841], ["Sr", 0.0972, 0.2322, 0.5204], ["Sr", 0.1961, 0.5274, 0.5379], ["O", 0.3628, 0.6001, 0.492], ["O", 0.623, 0.1362, 0.9875], ["Sr", 0.2521, 0.2221, 0.948], ["O", 0.3653, 0.381, 0.3861], ["Sr", 0.0291, 0.7931, 0.5951], ["Sr", 0.9726, 0.0249, 0.9302], ["Sr", 0.7772, 0.719, 0.7665], ["O", 0.8714, 0.8781, 0.3861], ["O", 0.2573, 0.7697, 0.5813], ["O", 0.8267, 0.4526, 0.6517], ["O", 0.4114, 0.4396, 0.6322], ["Sr", 0.9805, 0.5313, 0.8105], ["O", 0.579, 0.0661, 0.88], ["Sr", 0.9943, 0.9529, 0.4849], ["Sr", 0.7461, 0.5183, 0.4266], ["Sr", 0.3289, 0.3511, 0.687], ["O", 0.0319, 0.028, 0.4152], ["O", 0.0338, 0.1998, 0.9654], ["O", 0.4752, 0.7604, 0.6547], ["Sr", 0.1229, 0.1469, 0.8449], ["O", 0.3245, 0.5701, 0.9487], ["Sr", 0.8545, 0.0825, 0.5702], ["Sr", 0.054, 0.2492, 0.74], ["O", 0.6981, 0.7354, 0.4122], ["Sr", 0.5316, 0.5005, 0.9442], ["O", 0.802, 0.0989, 0.8027], ["O", 0.2551, 0.2546, 0.8839], ["Sr", 0.6614, 0.2129, 0.9193], ["O", 0.0224, 0.5109, 0.7378], ["O", 0.128, 0.6382, 0.982], ["O", 0.22, 0.2203, 0.4132], ["Sr", 0.9075, 0.2333, 0.6518], ["O", 0.9051, 0.0117, 0.6319], ["O", 0.0142, 0.9391, 0.8645], ["Sr", 0.1528, 0.5959, 0.4476], ["O", 0.1199, 0.3133, 0.6669], ["O", 0.7277, 0.776, 0.8984], ["Sr", 0.4664, 0.8594, 0.8159], ["Sr", 0.6548, 0.8571, 0.6861], ["O", 0.1, 0.7467, 0.6631], ["O", 0.0489, 0.3153, 0.806], ["Sr", 0.2781, 0.4766, 0.8873], ["Sr", 0.7894, 0.4473, 0.7264], ["O", 0.3761, 0.8652, 0.9847], ["Sr", 0.3017, 0.6338, 0.6401], ["O", 0.5178, 0.938, 0.7333], ["O", 0.1494, 0.4255, 0.9462], ["O", 0.4899, 0.8776, 0.4917], ["Sr", 0.7089, 0.0841, 0.7458], ["O", 0.3814, 0.7999, 0.8762], ["O", 0.9063, 0.1657, 0.4904], ["O", 0.2114, 0.9981, 0.9561], ["O", 0.7749, 0.2889, 0.4147], ["O", 0.0002, 0.5888, 0.5691], ["Sr", 0.3488, 0.9138, 0.6229], ["Sr", 0.9409, 0.3917, 0.9212], ["Sr", 0.9647, 0.959, 0.7838], ["Sr", 0.5099, 0.3407, 0.581], ["O", 0.5227, 0.2093, 0.4848], ["O", 0.9846, 0.7973, 0.9556], ["O", 0.5446, 0.7177, 0.9651], ["Sr", 0.4361, 0.1987, 0.8518], ["Sr", 0.3216, 0.0583, 0.7531], ["O", 0.0063, 0.2555, 0.5811], ["Sr", 0.7615, 0.7499, 0.9611], ["O", 0.4675, 0.2926, 0.9632]]}, "structure_after_r2scan": {"lattice_angstrom": [[10.88, 0.0, 0.0], [0.0, 10.88, 0.0], [0.0, 0.0, 36.438]], "sites_fractional": [["Si", 0.977, 0.98, 0.3764], ["Si", 0.267, 0.2722, 0.3739], ["Si", 0.0151, 0.5225, 0.3703], ["Si", 0.228, 0.7343, 0.3716], ["Si", 0.5205, 0.02, 0.372], ["Si", 0.7258, 0.2297, 0.377], ["Si", 0.4761, 0.4786, 0.3747], ["Si", 0.7628, 0.7797, 0.3749], ["Si", 0.1231, 0.3748, 0.3359], ["Si", 0.3745, 0.1291, 0.3368], ["Si", 0.1202, 0.8796, 0.3368], ["Si", 0.3767, 0.6268, 0.337], ["Si", 0.6214, 0.3721, 0.3381], ["Si", 0.8728, 0.1265, 0.3391], ["Si", 0.6265, 0.88, 0.335], ["Si", 0.8675, 0.6313, 0.3368], ["Si", 0.9978, 0.2478, 0.2995], ["Si", 0.2496, 0.0011, 0.2994], ["Si", 0.9985, 0.7508, 0.2987], ["Si", 0.2512, 0.5007, 0.2987], ["Si", 0.5001, 0.2505, 0.2984], ["Si", 0.7531, 0.0036, 0.2985], ["Si", 0.5011, 0.7506, 0.299], ["Si", 0.7473, 0.4989, 0.2999], ["Si", 0.125, 0.125, 0.2613], ["Si", 0.375, 0.375, 0.2613], ["Si", 0.125, 0.625, 0.2613], ["Si", 0.375, 0.875, 0.2613], ["Si", 0.625, 0.125, 0.2613], ["Si", 0.875, 0.375, 0.2613], ["Si", 0.625, 0.625, 0.2613], ["Si", 0.875, 0.875, 0.2613], ["Si", 0.0, 0.0, 0.2239], ["Si", 0.25, 0.25, 0.2239], ["Si", 0.0, 0.5, 0.2239], ["Si", 0.25, 0.75, 0.2239], ["Si", 0.5, 0.0, 0.2239], ["Si", 0.75, 0.25, 0.2239], ["Si", 0.5, 0.5, 0.2239], ["Si", 0.75, 0.75, 0.2239], ["Si", 0.125, 0.375, 0.1866], ["Si", 0.375, 0.125, 0.1866], ["Si", 0.125, 0.875, 0.1866], ["Si", 0.375, 0.625, 0.1866], ["Si", 0.625, 0.375, 0.1866], ["Si", 0.875, 0.125, 0.1866], ["Si", 0.625, 0.875, 0.1866], ["Si", 0.875, 0.625, 0.1866], ["Si", 0.0, 0.25, 0.1493], ["Si", 0.25, 0.0, 0.1493], ["Si", 0.0, 0.75, 0.1493], ["Si", 0.25, 0.5, 0.1493], ["Si", 0.5, 0.25, 0.1493], ["Si", 0.75, 0.0, 0.1493], ["Si", 0.5, 0.75, 0.1493], ["Si", 0.75, 0.5, 0.1493], ["Si", 0.125, 0.125, 0.112], ["Si", 0.375, 0.375, 0.112], ["Si", 0.125, 0.625, 0.112], ["Si", 0.375, 0.875, 0.112], ["Si", 0.625, 0.125, 0.112], ["Si", 0.875, 0.375, 0.112], ["Si", 0.625, 0.625, 0.112], ["Si", 0.875, 0.875, 0.112], ["Si", 0.0021, 0.9963, 0.0746], ["Si", 0.249, 0.2513, 0.0727], ["Si", 0.0077, 0.4972, 0.0733], ["Si", 0.2544, 0.743, 0.0745], ["Si", 0.4981, 0.0005, 0.0746], ["Si", 0.7496, 0.2498, 0.0756], ["Si", 0.4975, 0.5042, 0.074], ["Si", 0.7515, 0.7484, 0.0735], ["Si", 0.1347, 0.3796, 0.0326], ["Si", 0.3689, 0.1187, 0.0353], ["Si", 0.1269, 0.8681, 0.0376], ["Si", 0.3622, 0.6094, 0.0347], ["Si", 0.6254, 0.3769, 0.0381], ["Si", 0.8721, 0.1197, 0.0395], ["Si", 0.6203, 0.8731, 0.0374], ["Si", 0.881, 0.6224, 0.0358], ["Si", 0.9847, 0.256, 0.004], ["Si", 0.2659, 0.9631, 0.9975], ["Si", 0.0244, 0.7336, 0.9972], ["Si", 0.2115, 0.5092, 0.9779], ["Si", 0.516, 0.234, 0.0024], ["Si", 0.7256, 0.023, 0.0019], ["Si", 0.4742, 0.7571, 0.0031], ["Si", 0.7796, 0.4684, 0.0004], ["Sr", 0.0013, 0.2598, 0.4331], ["O", 0.1364, 0.3934, 0.4796], ["O", 0.8658, 0.1898, 0.8933], ["Sr", 0.5691, 0.628, 0.5222], ["Sr", 0.2866, 0.8074, 0.5126], ["O", 0.3018, 0.3154, 0.5438], ["O", 0.839, 0.9067, 0.7279], ["Sr", 0.182, 0.8015, 0.8344], ["O", 0.006, 0.7474, 0.7903], ["Sr", 0.4655, 0.729, 0.7222], ["Sr", 0.9363, 0.7062, 0.8877], ["Sr", 0.2536, 0.0048, 0.4288], ["O", 0.6373, 0.5307, 0.577], ["O", 0.5057, 0.4215, 0.8772], ["Sr", 0.3902, 0.1102, 0.5289], ["O", 0.6622, 0.787, 0.816], ["Sr", 0.6201, 0.5655, 0.6426], ["O", 0.7079, 0.2453, 0.5624], ["Sr", 0.9959, 0.9325, 0.6819], ["O", 0.8656, 0.5009, 0.8692], ["O", 0.2679, 0.774, 0.413], ["O", 0.2985, 0.2852, 0.7467], ["Sr", 0.2325, 0.7593, 0.9269], ["Sr", 0.763, 0.9517, 0.8538], ["O", 0.3023, 0.5698, 0.705], ["Sr", 0.6093, 0.0224, 0.4582], ["O", 0.2073, 0.026, 0.4956], ["Sr", 0.1405, 0.735, 0.7359], ["O", 0.3079, 0.0403, 0.8172], ["O", 0.7365, 0.5248, 0.4906], ["Sr", 0.8278, 0.2857, 0.8309], ["O", 0.3183, 0.7199, 0.7784], ["Sr", 0.0312, 0.5215, 0.6718], ["O", 0.0866, 0.7266, 0.4915], ["Sr", 0.21, 0.2589, 0.6058], ["Sr", 0.7257, 0.2911, 0.4985], ["O", 0.8771, 0.3567, 0.9902], ["O", 0.9726, 0.4801, 0.411], ["O", 0.8497, 0.2377, 0.7187], ["Sr", 0.48, 0.7337, 0.4345], ["O", 0.1293, 0.979, 0.7337], ["O", 0.1244, 0.6252, 0.3795], ["O", 0.469, 0.9586, 0.4096], ["Sr", 0.6655, 0.5808, 0.8495], ["O", 0.6729, 0.6509, 0.7083], ["O", 0.5244, 0.5198, 0.4148], ["Sr", 0.2668, 0.4925, 0.7658], ["O", 0.9105, 0.8717, 0.5439], ["O", 0.7457, 0.5151, 0.9593], ["O", 0.3786, 0.1148, 0.5961], ["Sr", 0.5283, 0.8714, 0.9144], ["O", 0.1372, 0.6333, 0.8738], ["Sr", 0.8996, 0.6617, 0.5188], ["O", 0.7669, 0.9823, 0.9606], ["O", 0.6255, 0.119, 0.3883], ["Sr", 0.3691, 0.3632, 0.4636], ["O", 0.7709, 0.4979, 0.7908], ["Sr", 0.8416, 0.4203, 0.5835], ["Sr", 0.0914, 0.2217, 0.5208], ["Sr", 0.2035, 0.5142, 0.5339], ["O", 0.364, 0.5909, 0.4895], ["O", 0.6227, 0.1305, 0.9914], ["Sr", 0.2493, 0.2186, 0.9504], ["O", 0.3651, 0.3812, 0.3865], ["Sr", 0.0479, 0.7723, 0.5912], ["Sr", 0.976, 0.014, 0.9316], ["Sr", 0.7795, 0.7229, 0.7656], ["O", 0.8717, 0.8769, 0.3874], ["O", 0.2702, 0.7714, 0.5794], ["O", 0.8272, 0.4448, 0.6513], ["O", 0.4168, 0.4419, 0.6315], ["Sr", 0.9826, 0.5257, 0.8104], ["O", 0.5786, 0.0563, 0.8808], ["Sr", 0.9944, 0.9445, 0.4855], ["Sr", 0.7492, 0.5153, 0.4253], ["Sr", 0.3311, 0.3557, 0.6861], ["O", 0.0324, 0.0268, 0.4152], ["O", 0.0291, 0.194, 0.9661], ["O", 0.4893, 0.7625, 0.652], ["Sr", 0.1192, 0.136, 0.8474], ["O", 0.3222, 0.5591, 0.9504], ["Sr", 0.8409, 0.0668, 0.574], ["Sr", 0.0608, 0.2708, 0.7423], ["O", 0.6991, 0.7333, 0.4124], ["Sr", 0.5299, 0.4949, 0.941], ["O", 0.8003, 0.0866, 0.8028], ["O", 0.2503, 0.244, 0.8863], ["Sr", 0.6736, 0.1797, 0.9243], ["O", 0.0358, 0.5043, 0.7389], ["O", 0.1261, 0.6343, 0.9829], ["O", 0.2241, 0.2206, 0.4135], ["Sr", 0.9019, 0.2296, 0.6545], ["O", 0.8427, 0.0071, 0.6403], ["O", 0.0141, 0.9247, 0.8677], ["Sr", 0.1508, 0.5894, 0.4471], ["O", 0.1215, 0.3149, 0.6668], ["O", 0.7221, 0.768, 0.8989], ["Sr", 0.4571, 0.8562, 0.8181], ["Sr", 0.6806, 0.8724, 0.6791], ["O", 0.0956, 0.7405, 0.6591], ["O", 0.0373, 0.2999, 0.8085], ["Sr", 0.2736, 0.4671, 0.888], ["Sr", 0.7887, 0.4502, 0.7264], ["O", 0.3747, 0.8616, 0.9857], ["Sr", 0.3094, 0.6364, 0.6391], ["O", 0.5257, 0.9546, 0.7268], ["O", 0.1432, 0.4205, 0.9475], ["O", 0.5011, 0.8609, 0.4916], ["Sr", 0.7122, 0.0831, 0.7447], ["O", 0.3718, 0.7979, 0.8772], ["O", 0.9072, 0.1567, 0.4893], ["O", 0.2089, 0.9938, 0.9573], ["O", 0.7748, 0.2856, 0.4153], ["O", 0.0105, 0.5682, 0.5683], ["Sr", 0.3796, 0.9151, 0.6172], ["Sr", 0.9402, 0.3809, 0.921], ["Sr", 0.972, 0.9631, 0.78], ["Sr", 0.5109, 0.3328, 0.5812], ["O", 0.5204, 0.2029, 0.4832], ["O", 0.9786, 0.7907, 0.9577], ["O", 0.5397, 0.7103, 0.9656], ["Sr", 0.4335, 0.1961, 0.854], ["Sr", 0.3269, 0.0617, 0.7518], ["O", 0.0032, 0.2255, 0.5841], ["Sr", 0.7553, 0.7472, 0.9624], ["O", 0.4736, 0.2842, 0.9622]]}, "definitions": "The barrier for holes is the channel's valence edge less the insulator's, and that for electrons is the insulator's conduction edge less the channel's. By our own rule, the glass's valence edge passes over one filled level for every 20 anions, which in oxides usually puts it 0.2 to 0.7 eV under the highest, and with nitrogen can put it further. Its conduction edge passes over up to as many empty levels that are spread over fewer than ten atoms.", "run_times": ["r²SCAN and HSE06 on the channel's crystal in our DFT code (8 atoms): 26 s on 16 vCPUs (Intel Xeon).", "melt, quench and vibrations of the glass with PET-MAD, 6 runs (100 atoms): 852 to 1,405 s each on 4 vCPUs (AMD EPYC, Intel Xeon).", "r²SCAN relaxation of the glass in our DFT code, 6 runs (100 atoms): 129 to 1,080 s each on 16 vCPUs (AMD EPYC, Intel Xeon).", "levels of the glass in our DFT code, once with HSE06 and twice with dielectric-dependent PBE0, 6 runs (100 atoms): 289 to 394 s each on 16 vCPUs (AMD EPYC, Intel Xeon).", "melt and quench of the insulator on the channel with PET-MAD, 10 runs (214 atoms): 529 to 1,007 s each on 16 vCPUs (Intel Xeon).", "r²SCAN relaxation of the stack in our DFT code, 10 runs (214 atoms): 139 to 491 s each on 16 vCPUs (AMD EPYC, Intel Xeon)."]}